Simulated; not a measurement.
{"formula": "ErCoSi2", "space_group": "Cmcm", "property": "vacancy", "of": {"defect": "Er vacancy", "charge": 0}, "method": {"name": "r²SCAN supercell, relaxed in a fixed cell", "program": "our DFT code", "known_error": "In 25 pure metals the vacancy's energy was 0.3 eV from the measured one on average and up to 1.1 eV off; no alloy or metallic compound was checked, and of magnetic compounds only two oxides, whose O vacancies were 0.3 and 0.9 eV too high."}, "notes": ["It is in a supercell of 72 atoms that repeats every 10.0 Å.", "The 4f electrons of Er are held in the core, so their moments are left out, and their number can't change beside a vacancy.", "In the compound the chemical potential of Er is at most its element's, and wherever it is lower, the vacancy costs less by as much.", "The remaining notes are on the crystal's structure and ground state.", "Er is calculated as trivalent, with its 4f electrons held in the core, so their moment and levels are left out. Its PAW file is pslibrary's, regenerated with an added f projector that was set by agreement with VASP.", "r²SCAN puts the magnetic metals Cr, Fe and Co too low in energy beside many of their compounds, so one that has been made can seem unstable, most of all where that element is among its competing phases."], "structure": {"cell": {"a": 3.967, "b": 16.171, "c": 3.924}, "sites": [["Er", "4c", 0, 0.109, 0.25], ["Co", "4c", 0, 0.3218, 0.25], ["Si", "4c", 0, 0.4574, 0.25], ["Si", "4c", 0, 0.7501, 0.25]], "relaxed_in": "r²SCAN", "starting_structure": "a calculated one from the Materials Project"}, "values": {"formation_energy_with_its_atom_put_in_its_element_eV": 4.74, "the_same_with_no_atom_moved_eV": 4.81, "element_as": "hcp Er (space group P6_3/mmc; taken without spin, though weak 5d moments would lower that metal by about 20 meV per atom in r²SCAN with 4f frozen)", "change_of_net_moment_without_4f_moments_muB": 0.0}, "ground_state": {"method": "r²SCAN", "program": "our DFT code", "energy_above_hull_meV_per_atom": 2, "magnetic_order_without_4f_moments": "none"}, "notes_on_the_results": {"notes": ["Relaxing moves the nearest atoms: 10 Si by 0.03 Å inwards on average; 5 Co by under 0.01 Å on average.", "A learned potential (PET-OMat) gave DFT its first guess, and found no other low minimum by pushing the atoms around this vacancy."]}, "run_times": {"this_property": ["The learned potential PET-OMat, relaxations of a supercell with a vacancy (71 atoms, 1 defect position): 30 s on 16 vCPUs (Intel Xeon).", "Our DFT code, r²SCAN relaxation in a fixed cell, 2 runs (16 k-points, 4 steps): 35 s (72 atoms) and 36 s (71 atoms) on 16 vCPUs (AMD EPYC).", "Our DFT code, r²SCAN single point, 5 runs: from 10 s (8 atoms, 1,152 k-points) to 2.0 min (71 atoms, 128 k-points) on 16 vCPUs, summing to 4.8 min.", "Our DFT code, r²SCAN single point (8 atoms, 144 k-points): 11 s on 4 vCPUs (AMD EPYC).", "Together these used 1.7 vCPU-hours.", "Its runs, timed or not, include those on the perfect crystal, but not any shared ones behind its element's energy."]}}